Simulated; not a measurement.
{"formula": "Ag2ScTi2S6", "space_group": "P-31m", "property": "plasma frequency and Fermi velocity", "method": {"name": "r²SCAN", "program": "The DFT code and BoltzTraP2 26.3.1", "known_error": "In our tests on 28 metals, its plasma frequencies missed the measured ones by 13% in the median and were mostly too high, most of all in the magnets Fe and FeSn, at 1.7 and 2.6 times the measured."}, "notes": ["BoltzTraP2 interpolated the bands from 165 irreducible k-points. The sums over the Fermi surface are at 300 K, without spin–orbit coupling. The plasma frequency is Drude's, unscreened. All electrons are taken to have one mean free path λ, which isn't calculated. Correlations that make electrons heavier are left out.", "These are the figures of the magnetic order that is given, and can change much with that order.", "The remaining notes are on the crystal's structure and ground state.", "Without a U, r²SCAN can turn an insulating sulfide or selenide with moments into a metal, as r²SCAN did GaV₄S₈ in our tests, though most such metals had no gap in HSE06 either."], "caution": "The crystal's structure or ground state is in some doubt; see the notes after the results.", "structure": {"cell": {"a": 6.182, "c": 6.459}, "sites": [["Ag", "2c", "1/3", "2/3", 0], ["Sc", "1b", 0, 0, 0.5], ["Ti", "2d", "1/3", "2/3", 0.5], ["S", "6k", 0.3422, 0, 0.2808]], "relaxed_in": "r²SCAN", "starting_structure": "a calculated one from the Alexandria database"}, "values": {"plasma_frequency_eV": 1.4, "rms_fermi_velocity_1e5_m_per_s": 1.8, "resistivity_times_mean_free_path_1e-16_ohm_m2": 47.3, "lowest_plasma_frequency_eV": 0.55, "highest_plasma_frequency_eV": 1.67, "resistivity_times_mean_free_path_along_best_axis_1e-16_ohm_m2": 33.1, "resistivity_times_mean_free_path_along_worst_axis_1e-16_ohm_m2": 328}, "ground_state": {"method": "r²SCAN", "program": "dft", "energy_above_hull_meV_per_atom": 47, "magnetic_order": "antiferromagnetic"}, "notes_on_the_results": {"notes": ["The plasma frequency is 1.67 eV in the ab plane and 0.55 along c, with a root mean square of 1.40. On their own k-mesh, these sums have 0.45 states per eV and atom at the Fermi level.", "The resistivity times λ is 33.1 × 10⁻¹⁶ Ω m² in the ab plane and 328 along c, with a harmonic mean of 47.3.", "The remaining notes are on the crystal's structure and ground state.", "DFT often gives a metal weak moments that the real one lacks, so this one's may not be real.", "The ground state's Fermi level lies about 0.3 eV above a gap of about 0.6 eV, with 2 electrons between them for every 22 atoms."]}, "run_times": {"this_property": ["r²SCAN single point with band energies, 5 runs (22 atoms, 256 k-points, spin-polarised): from 28 s (bands at 35 k-points) to 1.7 min (bands at 320 k-points) on 16 vCPUs (AMD EPYC), summing to 5.3 min.", "BoltzTraP2, band interpolation and Boltzmann transport, 3 runs (22 atoms, 12 bands): from 4 s (68 irreducible k-points) to 5 s (165 irreducible k-points) on 4 vCPUs (AMD EPYC), summing to 14 s.", "Together these used 86 vCPU-minutes."]}}